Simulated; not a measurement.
{"material": "amorphous Ta₀.₅Y₀.₅O₁.₂₂N₀.₅₂ on GaN", "family": "amorphous insulators on GaN and silicon carbide", "design": {"channel": "GaN", "host": "Ta", "guest": "Y", "share": 0.5, "nitrogen": 0.3}, "what": "one periodic stack of amorphous Ta₀.₅Y₀.₅O₁.₂₂N₀.₅₂ and GaN(0001), with two interfaces", "formula": "Ga120Ta19Y19H18N142O52", "method": "Quenched from the melt with the learned potential PET-MAD, and partly relaxed in r²SCAN with the channel's inner planes held. The barriers use this stack's line-up, HSE06 edges for the channel, and dielectric-dependent PBE0 edges for the vibrating glass. The channel is two mirrored halves, whose backs are capped with hydrogen and face each other across a gap.", "check_against_measurements": {"summary": "Barriers for holes were compared with 18 photoemission values from three groups, mostly of simple oxides on GaN. A change of insulator within one group's values was 0.63 eV off, against 1.03 eV for predicting no change, but among the metal oxides alone it was hardly better than predicting no change. Barriers for electrons failed the same check (1.6 eV off, no better than no change), and oxynitrides, the interface's own dipole and the other properties are unchecked.", "properties": {"barrier for holes": {"bar": "missed, with an error in a change of 0.63 eV, where 0.5 was allowed and predicting no change gives 1.03", "least_change_taken_as_resolved": "0.65 eV"}}, "failed": {"barrier for electrons": "an error in a change of 1.63 eV, against a bar of 0.50 and 1.60 for predicting no change"}}, "known_limit": "Against 12 measured cases on GaN and SiC, ten of this method's conduction edges were within about 0.8 eV, as often high as low. MgO's was about 3 eV too low, and that of an oxide of Al and Ti 1.5 eV too high. So a change in the barrier for electrons between insulators was no better than predicting none.", "caveats": ["By our own rule, a cell is partly crystallised if its cations' strongest Bragg peak is over half a perfect crystal's. Glassy ones have 0.15 to 0.4 of it, and some lie between.", "The hybrid's gaps of these glasses can miss those of real films by about 2 eV either way. Silica's is 9.9 eV against a measured 8.9 (Afanas'ev and Stesmans, 2000), and MgO's barriers on GaN are 2.3 eV for holes and 0.1 for electrons, against a measured 1.2 and 2.8 (Supardan and colleagues, 2019)."], "against_photoemission": "This very pair wasn't compared. In the check's Ta₂O₅ on GaN, the insulator's conduction edge over the channel's valence edge is 0.78 eV above one group's measured value, and the barrier for holes is 0.44 eV above one group's measured value. Nitrogen moves the valence edge, and this design may miss by another amount.", "quench_ps": 13.8, "partly_crystallised": false, "strongest_bragg_peak_of_the_cations": 0.277, "barriers_ev": {"electrons": 1.254, "holes": -0.255}, "r2scan_gap_at_one_k_point_ev": 1.814, "largest_force_left_ev_angstrom": 0.106, "structure_from_learned_potential": {"lattice_angstrom": [[9.567, 5.524, 0.0], [-9.567, 5.524, 0.0], [0.0, 0.0, 45.478]], "sites_fractional": [["Ga", 0.9965, 0.4959, 0.6089], ["Ga", 0.1653, 0.8325, 0.6158], ["Ga", 0.0, 0.9994, 0.6162], ["Ga", 0.1575, 0.3271, 0.6153], ["Ga", 0.3335, 0.6654, 0.6153], ["Ga", 0.329, 0.163, 0.6149], ["Ga", 0.497, 0.4963, 0.6147], ["Ga", 0.6729, 0.8324, 0.625], ["Ga", 0.4974, 0.0001, 0.6159], ["Ga", 0.6576, 0.3275, 0.6179], ["Ga", 0.8334, 0.6671, 0.6184], ["Ga", 0.824, 0.1601, 0.6168], ["N", 0.1648, 0.6632, 0.6019], ["N", 0.33, 0.9958, 0.6012], ["N", 0.1634, 0.1647, 0.6019], ["N", 0.3275, 0.4965, 0.6024], ["N", 0.5057, 0.8332, 0.6053], ["N", 0.4969, 0.3303, 0.6015], ["N", 0.667, 0.6677, 0.6045], ["N", 0.8295, 0.9939, 0.604], ["N", 0.661, 0.1663, 0.6023], ["N", 0.8278, 0.4967, 0.6044], ["N", 0.9983, 0.83, 0.6029], ["N", 0.9916, 0.3277, 0.6013], ["Ga", 0.1682, 0.668, 0.5586], ["Ga", 0.3334, 0.9997, 0.5591], ["Ga", 0.1662, 0.1659, 0.5593], ["Ga", 0.3327, 0.4994, 0.5595], ["Ga", 0.5032, 0.8342, 0.561], ["Ga", 0.4997, 0.3328, 0.5593], ["Ga", 0.6672, 0.6688, 0.561], ["Ga", 0.8317, 0.9977, 0.5609], ["Ga", 0.666, 0.1669, 0.5598], ["Ga", 0.8301, 0.4997, 0.5595], ["Ga", 0.9997, 0.833, 0.5599], ["Ga", 0.9988, 0.3307, 0.5585], ["N", 0.0, 0.5, 0.5458], ["N", 0.1667, 0.8333, 0.5458], ["N", 0.0, 0.0, 0.5458], ["N", 0.1667, 0.3333, 0.5458], ["N", 0.3333, 0.6667, 0.5458], ["N", 0.3333, 0.1667, 0.5458], ["N", 0.5, 0.5, 0.5458], ["N", 0.6667, 0.8333, 0.5458], ["N", 0.5, 0.0, 0.5458], ["N", 0.6667, 0.3333, 0.5458], ["N", 0.8333, 0.6667, 0.5458], ["N", 0.8333, 0.1667, 0.5458], ["Ga", 0.0, 0.5, 0.5027], ["Ga", 0.1667, 0.8333, 0.5027], ["Ga", 0.0, 0.0, 0.5027], ["Ga", 0.1667, 0.3333, 0.5027], ["Ga", 0.3333, 0.6667, 0.5027], ["Ga", 0.3333, 0.1667, 0.5027], ["Ga", 0.5, 0.5, 0.5027], ["Ga", 0.6667, 0.8333, 0.5027], ["Ga", 0.5, 0.0, 0.5027], ["Ga", 0.6667, 0.3333, 0.5027], ["Ga", 0.8333, 0.6667, 0.5027], ["Ga", 0.8333, 0.1667, 0.5027], ["N", 0.1667, 0.6667, 0.4887], ["N", 0.3333, 1.0, 0.4887], ["N", 0.1667, 0.1667, 0.4887], ["N", 0.3333, 0.5, 0.4887], ["N", 0.5, 0.8333, 0.4887], ["N", 0.5, 0.3333, 0.4887], ["N", 0.6667, 0.6667, 0.4887], ["N", 0.8333, 1.0, 0.4887], ["N", 0.6667, 0.1667, 0.4887], ["N", 0.8333, 0.5, 0.4887], ["N", 0.0, 0.8333, 0.4887], ["N", 1.0, 0.3333, 0.4887], ["Ga", 0.1667, 0.6667, 0.4456], ["Ga", 0.3333, 1.0, 0.4456], ["Ga", 0.1667, 0.1667, 0.4456], ["Ga", 0.3333, 0.5, 0.4456], ["Ga", 0.5, 0.8333, 0.4456], ["Ga", 0.5, 0.3333, 0.4456], ["Ga", 0.6667, 0.6667, 0.4456], ["Ga", 0.8333, 1.0, 0.4456], ["Ga", 0.6667, 0.1667, 0.4456], ["Ga", 0.8333, 0.5, 0.4456], ["Ga", 0.0, 0.8333, 0.4456], ["Ga", 1.0, 0.3333, 0.4456], ["N", 0.0, 0.5, 0.4316], ["N", 0.1667, 0.8333, 0.4316], ["N", 0.0, 0.0, 0.4316], ["N", 0.1667, 0.3333, 0.4316], ["N", 0.3333, 0.6667, 0.4316], ["N", 0.3333, 0.1667, 0.4316], ["N", 0.5, 0.5, 0.4316], ["N", 0.6667, 0.8333, 0.4316], ["N", 0.5, 0.0, 0.4316], ["N", 0.6667, 0.3333, 0.4316], ["N", 0.8333, 0.6667, 0.4316], ["N", 0.8333, 0.1667, 0.4316], ["Ga", 0.0, 0.5, 0.3885], ["Ga", 0.1667, 0.8333, 0.3885], ["Ga", 0.0, 0.0, 0.3885], ["Ga", 0.1667, 0.3333, 0.3885], ["Ga", 0.3333, 0.6667, 0.3885], ["Ga", 0.3333, 0.1667, 0.3885], ["Ga", 0.5, 0.5, 0.3885], ["Ga", 0.6667, 0.8333, 0.3885], ["Ga", 0.5, 0.0, 0.3885], ["Ga", 0.6667, 0.3333, 0.3885], ["Ga", 0.8333, 0.6667, 0.3885], ["Ga", 0.8333, 0.1667, 0.3885], ["N", 0.1667, 0.6667, 0.3744], ["N", 0.3333, 1.0, 0.3744], ["N", 0.1667, 0.1667, 0.3744], ["N", 0.3333, 0.5, 0.3744], ["N", 0.5, 0.8333, 0.3744], ["N", 0.5, 0.3333, 0.3744], ["N", 0.6667, 0.6667, 0.3744], ["N", 0.8333, 1.0, 0.3744], ["N", 0.6667, 0.1667, 0.3744], ["N", 0.8333, 0.5, 0.3744], ["N", 0.0, 0.8333, 0.3744], ["N", 1.0, 0.3333, 0.3744], ["H", 0.3333, 1.0, 0.352], ["H", 0.1667, 0.1667, 0.352], ["H", 0.3333, 0.5, 0.352], ["H", 0.5, 0.8333, 0.352], ["H", 0.6667, 0.6667, 0.352], ["H", 0.6667, 0.1667, 0.352], ["H", 0.8333, 0.5, 0.352], ["H", 0.0, 0.8333, 0.352], ["H", 1.0, 0.3333, 0.352], ["Ga", 0.0015, 0.5007, 1.0], ["Ga", 0.1674, 0.8266, 0.9959], ["Ga", 0.0057, 0.0003, 0.0003], ["Ga", 0.1728, 0.3336, 0.0006], ["Ga", 0.3357, 0.6661, 0.0015], ["Ga", 0.3357, 0.1658, 0.998], ["Ga", 0.5047, 0.5015, 0.9996], ["Ga", 0.6731, 0.833, 0.0016], ["Ga", 0.5014, 0.0004, 0.0077], ["Ga", 0.6686, 0.3367, 0.9998], ["Ga", 0.8333, 0.6627, 0.0003], ["Ga", 0.8394, 0.167, 0.0019], ["N", 0.1699, 0.6663, 0.0138], ["N", 0.3317, 0.9965, 0.0132], ["N", 0.1719, 0.1655, 0.0149], ["N", 0.3391, 0.5023, 0.0145], ["N", 0.5041, 0.8339, 0.0145], ["N", 0.5009, 0.333, 0.0139], ["N", 0.6686, 0.6656, 0.0151], ["N", 0.8358, 0.9995, 0.0149], ["N", 0.6698, 0.1679, 0.014], ["N", 0.8354, 0.4994, 0.0152], ["N", 0.0037, 0.8301, 0.0127], ["N", 0.0051, 0.3351, 0.0146], ["Ga", 0.1665, 0.6669, 0.0568], ["Ga", 0.3302, 0.9996, 0.0571], ["Ga", 0.1675, 0.1666, 0.0571], ["Ga", 0.3342, 0.4996, 0.0573], ["Ga", 0.5005, 0.8318, 0.0582], ["Ga", 0.4997, 0.3332, 0.0567], ["Ga", 0.6668, 0.6656, 0.0575], ["Ga", 0.8342, 1.0, 0.0575], ["Ga", 0.6689, 0.169, 0.0579], ["Ga", 0.8339, 0.5003, 0.0574], ["Ga", 0.0007, 0.8327, 0.0562], ["Ga", 0.0017, 0.3346, 0.0572], ["N", 0.0, 0.5, 0.0712], ["N", 0.1667, 0.8333, 0.0712], ["N", 0.0, 0.0, 0.0712], ["N", 0.1667, 0.3333, 0.0712], ["N", 0.3333, 0.6667, 0.0712], ["N", 0.3333, 0.1667, 0.0712], ["N", 0.5, 0.5, 0.0712], ["N", 0.6667, 0.8333, 0.0712], ["N", 0.5, 0.0, 0.0712], ["N", 0.6667, 0.3333, 0.0712], ["N", 0.8333, 0.6667, 0.0712], ["N", 0.8333, 0.1667, 0.0712], ["Ga", 0.0, 0.5, 0.1142], ["Ga", 0.1667, 0.8333, 0.1142], ["Ga", 0.0, 0.0, 0.1142], ["Ga", 0.1667, 0.3333, 0.1142], ["Ga", 0.3333, 0.6667, 0.1142], ["Ga", 0.3333, 0.1667, 0.1142], ["Ga", 0.5, 0.5, 0.1142], ["Ga", 0.6667, 0.8333, 0.1142], ["Ga", 0.5, 0.0, 0.1142], ["Ga", 0.6667, 0.3333, 0.1142], ["Ga", 0.8333, 0.6667, 0.1142], ["Ga", 0.8333, 0.1667, 0.1142], ["N", 0.1667, 0.6667, 0.1283], ["N", 0.3333, 1.0, 0.1283], ["N", 0.1667, 0.1667, 0.1283], ["N", 0.3333, 0.5, 0.1283], ["N", 0.5, 0.8333, 0.1283], ["N", 0.5, 0.3333, 0.1283], ["N", 0.6667, 0.6667, 0.1283], ["N", 0.8333, 1.0, 0.1283], ["N", 0.6667, 0.1667, 0.1283], ["N", 0.8333, 0.5, 0.1283], ["N", 0.0, 0.8333, 0.1283], ["N", 1.0, 0.3333, 0.1283], ["Ga", 0.1667, 0.6667, 0.1713], ["Ga", 0.3333, 1.0, 0.1713], ["Ga", 0.1667, 0.1667, 0.1713], ["Ga", 0.3333, 0.5, 0.1713], ["Ga", 0.5, 0.8333, 0.1713], ["Ga", 0.5, 0.3333, 0.1713], ["Ga", 0.6667, 0.6667, 0.1713], ["Ga", 0.8333, 1.0, 0.1713], ["Ga", 0.6667, 0.1667, 0.1713], ["Ga", 0.8333, 0.5, 0.1713], ["Ga", 0.0, 0.8333, 0.1713], ["Ga", 1.0, 0.3333, 0.1713], ["N", 0.0, 0.5, 0.1854], ["N", 0.1667, 0.8333, 0.1854], ["N", 0.0, 0.0, 0.1854], ["N", 0.1667, 0.3333, 0.1854], ["N", 0.3333, 0.6667, 0.1854], ["N", 0.3333, 0.1667, 0.1854], ["N", 0.5, 0.5, 0.1854], ["N", 0.6667, 0.8333, 0.1854], ["N", 0.5, 0.0, 0.1854], ["N", 0.6667, 0.3333, 0.1854], ["N", 0.8333, 0.6667, 0.1854], ["N", 0.8333, 0.1667, 0.1854], ["Ga", 0.0, 0.5, 0.2284], ["Ga", 0.1667, 0.8333, 0.2284], ["Ga", 0.0, 0.0, 0.2284], ["Ga", 0.1667, 0.3333, 0.2284], ["Ga", 0.3333, 0.6667, 0.2284], ["Ga", 0.3333, 0.1667, 0.2284], ["Ga", 0.5, 0.5, 0.2284], ["Ga", 0.6667, 0.8333, 0.2284], ["Ga", 0.5, 0.0, 0.2284], ["Ga", 0.6667, 0.3333, 0.2284], ["Ga", 0.8333, 0.6667, 0.2284], ["Ga", 0.8333, 0.1667, 0.2284], ["N", 0.1667, 0.6667, 0.2425], ["N", 0.3333, 1.0, 0.2425], ["N", 0.1667, 0.1667, 0.2425], ["N", 0.3333, 0.5, 0.2425], ["N", 0.5, 0.8333, 0.2425], ["N", 0.5, 0.3333, 0.2425], ["N", 0.6667, 0.6667, 0.2425], ["N", 0.8333, 1.0, 0.2425], ["N", 0.6667, 0.1667, 0.2425], ["N", 0.8333, 0.5, 0.2425], ["N", 0.0, 0.8333, 0.2425], ["N", 1.0, 0.3333, 0.2425], ["H", 0.3333, 1.0, 0.2649], ["H", 0.1667, 0.1667, 0.2649], ["H", 0.3333, 0.5, 0.2649], ["H", 0.5, 0.8333, 0.2649], ["H", 0.6667, 0.6667, 0.2649], ["H", 0.6667, 0.1667, 0.2649], ["H", 0.8333, 0.5, 0.2649], ["H", 0.0, 0.8333, 0.2649], ["H", 1.0, 0.3333, 0.2649], ["N", 0.703, 0.8167, 0.6679], ["Ta", 0.8534, 0.3475, 0.9399], ["O", 0.6597, 0.8091, 0.9611], ["N", 0.9049, 0.0505, 0.9064], ["O", 0.1852, 0.1984, 0.9121], ["Y", 0.6312, 0.3702, 0.8683], ["O", 0.1856, 0.8106, 0.6549], ["O", 0.1857, 0.8141, 0.956], ["O", 0.4722, 0.0015, 0.6568], ["Y", 0.4062, 0.9959, 0.8473], ["O", 0.3336, 0.755, 0.8388], ["N", 0.0155, 0.8054, 0.7143], ["Y", 0.234, 0.1988, 0.7322], ["O", 0.004, 0.9845, 0.6567], ["Ta", 0.1354, 0.9196, 0.7961], ["N", 0.6128, 0.8041, 0.9043], ["N", 0.3837, 0.7001, 0.7824], ["Ta", 0.5011, 0.8005, 0.8126], ["Ta", 0.4359, 0.753, 0.88], ["O", 0.5602, 0.9856, 0.8037], ["O", 0.3322, 0.1475, 0.6544], ["O", 0.0592, 0.1469, 0.7594], ["Y", 0.0952, 0.4945, 0.7335], ["O", 0.4298, 0.2882, 0.7042], ["Ta", 0.8926, 0.8427, 0.6834], ["O", 0.5749, 0.9276, 0.8585], ["O", 0.9121, 0.3687, 0.7068], ["Y", 0.177, 0.6289, 0.9265], ["O", 0.6859, 0.869, 0.7455], ["O", 0.0917, 0.0464, 0.8198], ["O", 0.3636, 0.6824, 0.96], ["N", 0.7608, 0.572, 0.8425], ["Y", 0.8516, 0.6505, 0.7519], ["N", 0.4775, 0.5922, 0.714], ["Ta", 0.6164, 0.5862, 0.8244], ["N", 0.9386, 0.8499, 0.7811], ["O", 0.3339, 0.6711, 0.6571], ["Y", 0.261, 0.9763, 0.9217], ["O", 0.5977, 0.5149, 0.7851], ["O", 0.7665, 0.3888, 0.9062], ["N", 0.1928, 0.3213, 0.8558], ["Ta", 0.8646, 0.9128, 0.813], ["O", 0.4732, 0.3868, 0.8384], ["Ta", 0.3752, 0.4477, 0.8714], ["O", 0.7558, 0.7138, 0.7148], ["Y", 0.7541, 0.192, 0.8113], ["O", 0.8231, 0.1606, 0.8591], ["Y", 0.3153, 0.4773, 0.678], ["Y", 0.4149, 0.5358, 0.7617], ["Ta", 0.3365, 0.8283, 0.6774], ["O", 0.9927, 0.3304, 0.9154], ["O", 0.0502, 0.8794, 0.9012], ["N", 0.4727, 0.6196, 0.8482], ["Y", 0.9545, 0.2084, 0.6863], ["O", 0.1734, 0.3544, 0.7143], ["N", 0.9929, 0.0161, 0.9601], ["Ta", 0.3397, 0.315, 0.9381], ["O", 0.1009, 0.7883, 0.8267], ["O", 0.8446, 0.6725, 0.6598], ["Y", 0.1147, 0.2662, 0.8011], ["O", 0.5897, 0.2123, 0.8363], ["O", 0.1366, 0.7576, 0.7694], ["O", 0.8003, 0.6479, 0.9599], ["N", 0.4901, 0.3962, 0.9026], ["N", 0.3384, 0.8293, 0.8997], ["Ta", 0.4731, 0.1713, 0.681], ["Ta", 0.0196, 0.1745, 0.9389], ["O", 0.8025, 0.1499, 0.6554], ["Y", 0.8608, 0.838, 0.9287], ["O", 0.923, 0.4932, 0.7573], ["O", 0.177, 0.4535, 0.774], ["O", 0.1289, 0.3229, 0.6548], ["O", 0.3292, 0.3091, 0.7733], ["O", 0.668, 0.267, 0.7743], ["Ta", 0.7654, 0.9783, 0.8769], ["O", 0.7068, 0.4563, 0.7268], ["Ta", 0.7565, 0.3187, 0.7352], ["O", 0.3085, 0.0734, 0.8764], ["Ta", 0.8622, 0.0355, 0.7529], ["N", 0.8655, 0.9047, 0.8568], ["O", 0.6116, 0.1862, 0.7112], ["Ta", 0.5044, 0.6755, 0.9377], ["N", 0.6872, 0.3506, 0.9588], ["Y", 0.1632, 0.6155, 0.8034], ["O", 0.8559, 0.1879, 0.9606], ["O", 0.6238, 0.3208, 0.6587], ["Ta", 0.6087, 0.7838, 0.7076], ["Ta", 0.6747, 0.4898, 0.9339], ["O", 0.0569, 0.577, 0.8831], ["O", 0.4979, 0.8648, 0.7015], ["Y", 0.1091, 0.0755, 0.8706], ["Y", 0.6366, 0.5148, 0.6872], ["O", 0.8233, 0.1733, 0.7443], ["O", 0.4822, 0.4826, 0.6544], ["N", 0.3527, 0.1698, 0.9564], ["N", 0.5126, 0.5096, 0.9553], ["O", 0.22, 0.7087, 0.7119], ["O", 0.3252, 0.983, 0.7028], ["N", 0.6678, 0.7751, 0.8084], ["N", 0.3482, 0.5668, 0.9039], ["N", 0.1937, 0.3313, 0.9597], ["Y", 0.4876, 0.2675, 0.7958], ["Y", 0.0178, 0.3675, 0.8677], ["O", 0.7817, 0.6288, 0.9048], ["O", 0.923, 0.0109, 0.7115], ["O", 0.9974, 0.3891, 0.82], ["O", 0.3269, 0.0495, 0.808], ["Y", 0.9593, 0.6955, 0.8699], ["Ta", 0.1828, 0.8532, 0.7306], ["N", 0.992, 0.5043, 0.9586], ["O", 0.2235, 0.0135, 0.7554], ["N", 0.8641, 0.0718, 0.7974]]}, "structure_after_r2scan": {"lattice_angstrom": [[9.567, 5.524, 0.0], [-9.567, 5.524, 0.0], [0.0, 0.0, 45.478]], "sites_fractional": [["Ga", 0.998, 0.497, 0.6098], ["Ga", 0.1665, 0.8341, 0.6161], ["Ga", 0.0006, 0.0008, 0.6161], ["Ga", 0.1586, 0.3289, 0.6158], ["Ga", 0.3345, 0.6675, 0.6156], ["Ga", 0.3305, 0.165, 0.6152], ["Ga", 0.4985, 0.4979, 0.6149], ["Ga", 0.6738, 0.8332, 0.6251], ["Ga", 0.4982, 0.0018, 0.6162], ["Ga", 0.659, 0.3291, 0.6182], ["Ga", 0.835, 0.6691, 0.6188], ["Ga", 0.8256, 0.1615, 0.617], ["N", 0.1657, 0.6645, 0.602], ["N", 0.331, 0.9977, 0.6013], ["N", 0.1647, 0.1666, 0.602], ["N", 0.3289, 0.4985, 0.6025], ["N", 0.5061, 0.835, 0.6051], ["N", 0.4983, 0.3318, 0.6015], ["N", 0.6686, 0.6687, 0.6043], ["N", 0.8303, 0.9952, 0.6038], ["N", 0.6621, 0.1676, 0.6024], ["N", 0.8295, 0.4983, 0.6045], ["N", 0.9996, 0.8314, 0.6028], ["N", 0.9928, 0.329, 0.6013], ["Ga", 0.1682, 0.668, 0.5589], ["Ga", 0.3335, 1.0, 0.5594], ["Ga", 0.1664, 0.1662, 0.5596], ["Ga", 0.3327, 0.4996, 0.5598], ["Ga", 0.5034, 0.8346, 0.5613], ["Ga", 0.4998, 0.3329, 0.5595], ["Ga", 0.6676, 0.669, 0.5612], ["Ga", 0.8317, 0.9979, 0.561], ["Ga", 0.666, 0.167, 0.56], ["Ga", 0.8304, 0.4999, 0.5599], ["Ga", 0.9998, 0.8331, 0.5601], ["Ga", 0.9989, 0.331, 0.5588], ["N", 0.0, 0.5, 0.5458], ["N", 0.1667, 0.8333, 0.5458], ["N", 0.0, 0.0, 0.5458], ["N", 0.1667, 0.3333, 0.5458], ["N", 0.3333, 0.6667, 0.5458], ["N", 0.3333, 0.1667, 0.5458], ["N", 0.5, 0.5, 0.5458], ["N", 0.6667, 0.8333, 0.5458], ["N", 0.5, 0.0, 0.5458], ["N", 0.6667, 0.3333, 0.5458], ["N", 0.8333, 0.6667, 0.5458], ["N", 0.8333, 0.1667, 0.5458], ["Ga", 0.0, 0.5, 0.5027], ["Ga", 0.1667, 0.8333, 0.5027], ["Ga", 0.0, 0.0, 0.5027], ["Ga", 0.1667, 0.3333, 0.5027], ["Ga", 0.3333, 0.6667, 0.5027], ["Ga", 0.3333, 0.1667, 0.5027], ["Ga", 0.5, 0.5, 0.5027], ["Ga", 0.6667, 0.8333, 0.5027], ["Ga", 0.5, 0.0, 0.5027], ["Ga", 0.6667, 0.3333, 0.5027], ["Ga", 0.8333, 0.6667, 0.5027], ["Ga", 0.8333, 0.1667, 0.5027], ["N", 0.1667, 0.6667, 0.4887], ["N", 0.3333, 1.0, 0.4887], ["N", 0.1667, 0.1667, 0.4887], ["N", 0.3333, 0.5, 0.4887], ["N", 0.5, 0.8333, 0.4887], ["N", 0.5, 0.3333, 0.4887], ["N", 0.6667, 0.6667, 0.4887], ["N", 0.8333, 1.0, 0.4887], ["N", 0.6667, 0.1667, 0.4887], ["N", 0.8333, 0.5, 0.4887], ["N", 0.0, 0.8333, 0.4887], ["N", 1.0, 0.3333, 0.4887], ["Ga", 0.1667, 0.6667, 0.4456], ["Ga", 0.3333, 1.0, 0.4456], ["Ga", 0.1667, 0.1667, 0.4456], ["Ga", 0.3333, 0.5, 0.4456], ["Ga", 0.5, 0.8333, 0.4456], ["Ga", 0.5, 0.3333, 0.4456], ["Ga", 0.6667, 0.6667, 0.4456], ["Ga", 0.8333, 1.0, 0.4456], ["Ga", 0.6667, 0.1667, 0.4456], ["Ga", 0.8333, 0.5, 0.4456], ["Ga", 0.0, 0.8333, 0.4456], ["Ga", 1.0, 0.3333, 0.4456], ["N", 0.0, 0.5, 0.4316], ["N", 0.1667, 0.8333, 0.4316], ["N", 0.0, 0.0, 0.4316], ["N", 0.1667, 0.3333, 0.4316], ["N", 0.3333, 0.6667, 0.4316], ["N", 0.3333, 0.1667, 0.4316], ["N", 0.5, 0.5, 0.4316], ["N", 0.6667, 0.8333, 0.4316], ["N", 0.5, 0.0, 0.4316], ["N", 0.6667, 0.3333, 0.4316], ["N", 0.8333, 0.6667, 0.4316], ["N", 0.8333, 0.1667, 0.4316], ["Ga", 0.0, 0.5, 0.3885], ["Ga", 0.1667, 0.8333, 0.3885], ["Ga", 0.0, 0.0, 0.3885], ["Ga", 0.1667, 0.3333, 0.3885], ["Ga", 0.3333, 0.6667, 0.3885], ["Ga", 0.3333, 0.1667, 0.3885], ["Ga", 0.5, 0.5, 0.3885], ["Ga", 0.6667, 0.8333, 0.3885], ["Ga", 0.5, 0.0, 0.3885], ["Ga", 0.6667, 0.3333, 0.3885], ["Ga", 0.8333, 0.6667, 0.3885], ["Ga", 0.8333, 0.1667, 0.3885], ["N", 0.1667, 0.6667, 0.3744], ["N", 0.3333, 1.0, 0.3744], ["N", 0.1667, 0.1667, 0.3744], ["N", 0.3333, 0.5, 0.3744], ["N", 0.5, 0.8333, 0.3744], ["N", 0.5, 0.3333, 0.3744], ["N", 0.6667, 0.6667, 0.3744], ["N", 0.8333, 1.0, 0.3744], ["N", 0.6667, 0.1667, 0.3744], ["N", 0.8333, 0.5, 0.3744], ["N", 0.0, 0.8333, 0.3744], ["N", 1.0, 0.3333, 0.3744], ["H", 0.3333, 1.0, 0.352], ["H", 0.1667, 0.1667, 0.352], ["H", 0.3333, 0.5, 0.352], ["H", 0.5, 0.8333, 0.352], ["H", 0.6667, 0.6667, 0.352], ["H", 0.6667, 0.1667, 0.352], ["H", 0.8333, 0.5, 0.352], ["H", 0.0, 0.8333, 0.352], ["H", 1.0, 0.3333, 0.352], ["Ga", 0.0004, 0.5026, 0.9997], ["Ga", 0.1668, 0.8296, 0.996], ["Ga", 0.0046, 0.003, 1.0], ["Ga", 0.1717, 0.3354, 0.0], ["Ga", 0.3352, 0.6682, 0.0008], ["Ga", 0.3353, 0.1691, 0.9979], ["Ga", 0.5043, 0.5046, 0.9991], ["Ga", 0.6715, 0.8342, 0.0011], ["Ga", 0.5008, 0.0019, 0.0072], ["Ga", 0.6676, 0.3391, 0.9996], ["Ga", 0.8327, 0.6648, 0.0002], ["Ga", 0.8382, 0.1688, 0.002], ["N", 0.1696, 0.6683, 0.0137], ["N", 0.3317, 0.9993, 0.0131], ["N", 0.1712, 0.1679, 0.0148], ["N", 0.3385, 0.5045, 0.0142], ["N", 0.5033, 0.8355, 0.0144], ["N", 0.5005, 0.336, 0.0139], ["N", 0.6682, 0.6676, 0.0151], ["N", 0.8342, 0.0011, 0.0148], ["N", 0.6689, 0.1698, 0.014], ["N", 0.8348, 0.5016, 0.0152], ["N", 0.003, 0.8325, 0.0127], ["N", 0.0043, 0.3368, 0.0146], ["Ga", 0.1665, 0.667, 0.0565], ["Ga", 0.3302, 0.9999, 0.0569], ["Ga", 0.1674, 0.167, 0.0569], ["Ga", 0.3342, 0.4999, 0.0569], ["Ga", 0.5004, 0.832, 0.0579], ["Ga", 0.4996, 0.3338, 0.0565], ["Ga", 0.6667, 0.6657, 0.0573], ["Ga", 0.8339, 1.0, 0.0573], ["Ga", 0.6686, 0.1692, 0.0577], ["Ga", 0.8338, 0.5006, 0.0572], ["Ga", 0.0004, 0.8329, 0.056], ["Ga", 0.0018, 0.3349, 0.057], ["N", 0.0, 0.5, 0.0712], ["N", 0.1667, 0.8333, 0.0712], ["N", 0.0, 0.0, 0.0712], ["N", 0.1667, 0.3333, 0.0712], ["N", 0.3333, 0.6667, 0.0712], ["N", 0.3333, 0.1667, 0.0712], ["N", 0.5, 0.5, 0.0712], ["N", 0.6667, 0.8333, 0.0712], ["N", 0.5, 0.0, 0.0712], ["N", 0.6667, 0.3333, 0.0712], ["N", 0.8333, 0.6667, 0.0712], ["N", 0.8333, 0.1667, 0.0712], ["Ga", 0.0, 0.5, 0.1142], ["Ga", 0.1667, 0.8333, 0.1142], ["Ga", 0.0, 0.0, 0.1142], ["Ga", 0.1667, 0.3333, 0.1142], ["Ga", 0.3333, 0.6667, 0.1142], ["Ga", 0.3333, 0.1667, 0.1142], ["Ga", 0.5, 0.5, 0.1142], ["Ga", 0.6667, 0.8333, 0.1142], ["Ga", 0.5, 0.0, 0.1142], ["Ga", 0.6667, 0.3333, 0.1142], ["Ga", 0.8333, 0.6667, 0.1142], ["Ga", 0.8333, 0.1667, 0.1142], ["N", 0.1667, 0.6667, 0.1283], ["N", 0.3333, 1.0, 0.1283], ["N", 0.1667, 0.1667, 0.1283], ["N", 0.3333, 0.5, 0.1283], ["N", 0.5, 0.8333, 0.1283], ["N", 0.5, 0.3333, 0.1283], ["N", 0.6667, 0.6667, 0.1283], ["N", 0.8333, 1.0, 0.1283], ["N", 0.6667, 0.1667, 0.1283], ["N", 0.8333, 0.5, 0.1283], ["N", 0.0, 0.8333, 0.1283], ["N", 1.0, 0.3333, 0.1283], ["Ga", 0.1667, 0.6667, 0.1713], ["Ga", 0.3333, 1.0, 0.1713], ["Ga", 0.1667, 0.1667, 0.1713], ["Ga", 0.3333, 0.5, 0.1713], ["Ga", 0.5, 0.8333, 0.1713], ["Ga", 0.5, 0.3333, 0.1713], ["Ga", 0.6667, 0.6667, 0.1713], ["Ga", 0.8333, 1.0, 0.1713], ["Ga", 0.6667, 0.1667, 0.1713], ["Ga", 0.8333, 0.5, 0.1713], ["Ga", 0.0, 0.8333, 0.1713], ["Ga", 1.0, 0.3333, 0.1713], ["N", 0.0, 0.5, 0.1854], ["N", 0.1667, 0.8333, 0.1854], ["N", 0.0, 0.0, 0.1854], ["N", 0.1667, 0.3333, 0.1854], ["N", 0.3333, 0.6667, 0.1854], ["N", 0.3333, 0.1667, 0.1854], ["N", 0.5, 0.5, 0.1854], ["N", 0.6667, 0.8333, 0.1854], ["N", 0.5, 0.0, 0.1854], ["N", 0.6667, 0.3333, 0.1854], ["N", 0.8333, 0.6667, 0.1854], ["N", 0.8333, 0.1667, 0.1854], ["Ga", 0.0, 0.5, 0.2284], ["Ga", 0.1667, 0.8333, 0.2284], ["Ga", 0.0, 0.0, 0.2284], ["Ga", 0.1667, 0.3333, 0.2284], ["Ga", 0.3333, 0.6667, 0.2284], ["Ga", 0.3333, 0.1667, 0.2284], ["Ga", 0.5, 0.5, 0.2284], ["Ga", 0.6667, 0.8333, 0.2284], ["Ga", 0.5, 0.0, 0.2284], ["Ga", 0.6667, 0.3333, 0.2284], ["Ga", 0.8333, 0.6667, 0.2284], ["Ga", 0.8333, 0.1667, 0.2284], ["N", 0.1667, 0.6667, 0.2425], ["N", 0.3333, 1.0, 0.2425], ["N", 0.1667, 0.1667, 0.2425], ["N", 0.3333, 0.5, 0.2425], ["N", 0.5, 0.8333, 0.2425], ["N", 0.5, 0.3333, 0.2425], ["N", 0.6667, 0.6667, 0.2425], ["N", 0.8333, 1.0, 0.2425], ["N", 0.6667, 0.1667, 0.2425], ["N", 0.8333, 0.5, 0.2425], ["N", 0.0, 0.8333, 0.2425], ["N", 1.0, 0.3333, 0.2425], ["H", 0.3333, 1.0, 0.2649], ["H", 0.1667, 0.1667, 0.2649], ["H", 0.3333, 0.5, 0.2649], ["H", 0.5, 0.8333, 0.2649], ["H", 0.6667, 0.6667, 0.2649], ["H", 0.6667, 0.1667, 0.2649], ["H", 0.8333, 0.5, 0.2649], ["H", 0.0, 0.8333, 0.2649], ["H", 1.0, 0.3333, 0.2649], ["N", 0.7021, 0.8159, 0.6675], ["Ta", 0.8518, 0.3507, 0.9397], ["O", 0.6556, 0.81, 0.9608], ["N", 0.8953, 0.0531, 0.9072], ["O", 0.1789, 0.1995, 0.9123], ["Y", 0.6306, 0.3822, 0.8688], ["O", 0.189, 0.8146, 0.655], ["O", 0.1829, 0.8212, 0.9561], ["O", 0.4748, 0.0067, 0.6568], ["Y", 0.4059, 0.0068, 0.8472], ["O", 0.3302, 0.7641, 0.8394], ["N", 0.0199, 0.8151, 0.7139], ["Y", 0.2403, 0.2133, 0.733], ["O", 0.0057, 0.987, 0.6562], ["Ta", 0.1352, 0.9302, 0.7962], ["N", 0.6097, 0.8066, 0.9039], ["N", 0.3821, 0.7109, 0.7829], ["Ta", 0.4981, 0.8076, 0.8135], ["Ta", 0.428, 0.7612, 0.88], ["O", 0.5548, 0.9941, 0.8057], ["O", 0.3342, 0.1536, 0.6546], ["O", 0.0606, 0.1553, 0.7587], ["Y", 0.0991, 0.504, 0.7333], ["O", 0.4334, 0.2965, 0.7039], ["Ta", 0.8986, 0.8487, 0.6837], ["O", 0.5718, 0.9366, 0.86], ["O", 0.9153, 0.3824, 0.7062], ["Y", 0.1725, 0.6371, 0.9266], ["O", 0.6879, 0.8749, 0.7455], ["O", 0.0895, 0.056, 0.8193], ["O", 0.3609, 0.6881, 0.9597], ["N", 0.7602, 0.5823, 0.8417], ["Y", 0.856, 0.66, 0.7521], ["N", 0.4779, 0.5994, 0.7145], ["Ta", 0.6157, 0.5952, 0.824], ["N", 0.9376, 0.8597, 0.7809], ["O", 0.3367, 0.6763, 0.6571], ["Y", 0.2555, 0.9836, 0.9215], ["O", 0.5989, 0.5222, 0.7848], ["O", 0.7607, 0.3882, 0.9062], ["N", 0.1914, 0.3302, 0.8553], ["Ta", 0.8616, 0.9209, 0.8126], ["O", 0.4737, 0.3976, 0.8383], ["Ta", 0.3728, 0.4562, 0.8706], ["O", 0.7587, 0.7201, 0.7145], ["Y", 0.7534, 0.1997, 0.8121], ["O", 0.8222, 0.165, 0.8589], ["Y", 0.3178, 0.4821, 0.6783], ["Y", 0.4188, 0.5485, 0.7628], ["Ta", 0.3399, 0.8336, 0.6778], ["O", 0.9891, 0.3331, 0.9151], ["O", 0.0446, 0.8856, 0.9011], ["N", 0.4682, 0.6285, 0.8472], ["Y", 0.9548, 0.2174, 0.6873], ["O", 0.1731, 0.3612, 0.7141], ["N", 0.9893, 0.0191, 0.9599], ["Ta", 0.3361, 0.3198, 0.9377], ["O", 0.1, 0.7985, 0.8267], ["O", 0.8471, 0.6757, 0.6598], ["Y", 0.1128, 0.2748, 0.8009], ["O", 0.5889, 0.2239, 0.8365], ["O", 0.1346, 0.7671, 0.7696], ["O", 0.7984, 0.6511, 0.96], ["N", 0.4839, 0.4034, 0.9025], ["N", 0.3344, 0.8388, 0.9003], ["Ta", 0.4754, 0.177, 0.6815], ["Ta", 0.0159, 0.1771, 0.9385], ["O", 0.8066, 0.1552, 0.6555], ["Y", 0.8541, 0.8406, 0.9285], ["O", 0.9268, 0.5006, 0.7575], ["O", 0.1778, 0.4623, 0.7738], ["O", 0.1296, 0.3312, 0.6549], ["O", 0.3311, 0.3203, 0.7739], ["O", 0.6708, 0.2747, 0.7742], ["Ta", 0.761, 0.9807, 0.8768], ["O", 0.7102, 0.4655, 0.7271], ["Ta", 0.7602, 0.3285, 0.7353], ["O", 0.3028, 0.0796, 0.8761], ["Ta", 0.8645, 0.0437, 0.7522], ["N", 0.8651, 0.9115, 0.8564], ["O", 0.6143, 0.195, 0.7113], ["Ta", 0.5001, 0.6779, 0.9369], ["N", 0.6833, 0.3514, 0.9586], ["Y", 0.1597, 0.6223, 0.8035], ["O", 0.8531, 0.1924, 0.961], ["O", 0.6267, 0.3255, 0.6587], ["Ta", 0.6123, 0.7894, 0.7076], ["Ta", 0.6709, 0.4929, 0.9343], ["O", 0.0505, 0.5835, 0.8832], ["O", 0.5029, 0.8719, 0.7013], ["Y", 0.1061, 0.0828, 0.8702], ["Y", 0.6398, 0.5219, 0.6871], ["O", 0.8296, 0.1828, 0.7419], ["O", 0.4836, 0.4867, 0.6543], ["N", 0.3512, 0.1778, 0.9563], ["N", 0.51, 0.5132, 0.9552], ["O", 0.2242, 0.7193, 0.7123], ["O", 0.3303, 0.9905, 0.7031], ["N", 0.6652, 0.7834, 0.8081], ["N", 0.3425, 0.5742, 0.9032], ["N", 0.191, 0.3388, 0.959], ["Y", 0.4904, 0.278, 0.7961], ["Y", 0.0141, 0.3756, 0.8677], ["O", 0.7766, 0.6284, 0.9046], ["O", 0.9205, 0.0138, 0.7105], ["O", 0.9952, 0.3952, 0.8198], ["O", 0.3265, 0.0607, 0.808], ["Y", 0.9589, 0.707, 0.8694], ["Ta", 0.1871, 0.8641, 0.731], ["N", 0.9886, 0.5075, 0.9585], ["O", 0.2227, 0.0231, 0.7553], ["N", 0.8608, 0.079, 0.7963]]}, "definitions": "The barrier for holes is the channel's valence edge less the insulator's, and that for electrons is the insulator's conduction edge less the channel's. By our own rule, the glass's valence edge passes over one filled level for every 20 anions, which in oxides usually puts it 0.2 to 0.7 eV under the highest, and with nitrogen can put it further. Its conduction edge passes over up to as many empty levels that are spread over fewer than ten atoms.", "run_times": ["r²SCAN and HSE06 on the channel's crystal (4 atoms): 11 s on 16 vCPUs (Intel Xeon).", "melt, quench and vibrations of the glass with PET-MAD, 6 runs (104 atoms): 2,292 to 4,140 s each on 4 vCPUs (AMD EPYC).", "r²SCAN relaxation of the glass in the DFT code, 6 runs (104 atoms): 187 to 1,964 s each on 16 vCPUs (AMD EPYC, Intel Xeon).", "levels of the glass in the DFT code, once with HSE06 and twice with dielectric-dependent PBE0, 6 runs (104 atoms): 296 to 959 s each on 16 vCPUs (AMD EPYC, Intel Xeon).", "melt and quench of the insulator on the channel with PET-MAD, 10 runs (280 atoms): 1,404 to 2,167 s each on 16 vCPUs (AMD EPYC).", "r²SCAN relaxation of the stack in the DFT code, 10 runs (370 atoms): 346 to 1,649 s each on 16 vCPUs (AMD EPYC, Intel Xeon)."]}